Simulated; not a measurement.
{"formula": "WNi12Ge3", "space_group": "P4/mmm", "property": "Bader charges", "method": {"name": "r²SCAN, with Bader's analysis of the density", "program": "our DFT code", "known_error": "In our tests on over 100 crystals, our DFT code's and VASP's mean charges of an element differed by 0.01 e in the median, and by about 0.3 e at most, in perchlorates, where our DFT code's match a calculation with all the electrons."}, "notes": ["Sites are numbered by element in the order of the structure's list, and are given only where an element's atoms differ by 0.05 e or more.", "A Bader charge is not an oxidation state: in a salt it's usually smaller, and in an alloy it also counts how the atoms share the space.", "Our own script averages the atoms' charges, and gives any maximum of the density on a bond between two like atoms of a non-metal or metalloid to those atoms.", "Electrons between the atoms, as in an electride, count as an atom's unless the density has a maximum there.", "The values leave out spin–orbit coupling."], "values": {"mean_charges_e": {"W": 0.85, "Ni": -0.11, "Ge": 0.18}, "charges_of_unlike_sites_e": {"Ni1": -0.25, "Ni2": -0.07, "Ni3": -0.07, "Ni4": -0.16, "Ni5": -0.07}, "mean_basin_volumes_Å3": {"W": 13.1, "Ni": 10.7, "Ge": 12.6}}, "structure": {"cell": {"a": 3.552, "c": 14.202}, "sites": [["W", "1a", 0, 0, 0], ["Ni", "1c", 0.5, 0.5, 0], ["Ni", "1d", 0.5, 0.5, 0.5], ["Ni", "2h", 0.5, 0.5, 0.2505], ["Ni", "4i", 0, 0.5, 0.1257], ["Ni", "4i", 0, 0.5, 0.3759], ["Ge", "1b", 0, 0, 0.5], ["Ge", "2g", 0, 0, 0.2562]], "relaxed_in": "r²SCAN", "starting_structure": "a calculated one from the Alexandria database"}, "ground_state": {"method": "r²SCAN", "program": "our DFT code", "energy_above_hull_meV_per_atom": 26, "magnetic_order": "none"}, "run_times": {"this_property": ["Our DFT code, r²SCAN single point with Bader charges (16 atoms, 1,176 k-points): 34 s on 16 vCPUs (AMD EPYC)."]}}